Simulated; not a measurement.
{"series": "Capture at the (+1/0) level of interstitials in β-Ga₂O₃", "what_changes": "the atom that is put in", "about": "These values are gathered from the members' own records, and the series may have further members that aren't given here. A pair of members is compared in the methods that have both. The methods disagree on it if two put it in opposite orders, each by more than any stated margin, and it's otherwise too close to tell if one is within that margin. Signs are counted likewise. A percentage is null where the mean size is within the margin. Agreement between methods doesn't show that they're right.", "quantities": [{"quantity": "the level above the valence band, in eV", "methods_and_checks": ["DFT, in supercells of 120 to 224 sites, with the screened hybrid HSE06, r²SCAN with 1/ε∞ of exact exchange (DD-r²SCAN), the middle-range hybrid HISS and plain r²SCAN. Each has its own band edges and its own curves, along the line between the two charges' minima. A small v is a vacancy. HSE06's levels passed their lab check, missing 55 measured ones, mostly in Si, Ge and GaN, by 0.13 eV on average (10% of the gap), while HISS's and r²SCAN's failed it. HSE06's differences within a host missed by 0.14 eV, nearly their own mean size, its only three in oxides were about 0.4 eV too shallow, and no gate oxide or silicon nitride was checked."], "members": [{"member": "N_i", "note": "Its own record has further notes.", "HSE06": 2.13, "DD-r²SCAN": 2.85, "HISS": 2.69, "r²SCAN": 1.33}, {"member": "O_i", "HSE06": 1.46, "DD-r²SCAN": 2.12, "HISS": 1.99, "r²SCAN": 0.64}], "agreement": {"margin": 0.03, "all methods": {"on_each_member's_sign": {"agree": 2, "disagree": 0}, "on_each_pair's_order": {"agree": 1, "disagree": 0}}, "DD-r²SCAN against HSE06": {"on_each_member's_sign": {"agree": 2, "disagree": 0}, "on_each_pair's_order": {"agree": 1, "disagree": 0}, "mean_difference": 0.69, "mean_absolute_difference_as_percent_of_the_mean_size": 38.4, "mean_absolute_difference_in_changes_between_members_as_percent_of_their_mean_size": 9.0}, "HISS against HSE06": {"on_each_member's_sign": {"agree": 2, "disagree": 0}, "on_each_pair's_order": {"agree": 1, "disagree": 0}, "mean_difference": 0.545, "mean_absolute_difference_as_percent_of_the_mean_size": 30.4, "mean_absolute_difference_in_changes_between_members_as_percent_of_their_mean_size": 4.5}, "r²SCAN against HSE06": {"on_each_member's_sign": {"agree": 2, "disagree": 0}, "on_each_pair's_order": {"agree": 1, "disagree": 0}, "mean_difference": -0.81, "mean_absolute_difference_as_percent_of_the_mean_size": 45.1, "mean_absolute_difference_in_changes_between_members_as_percent_of_their_mean_size": 3.0}}}, {"quantity": "the mean of the two charges' relaxation energies, in eV", "methods_and_checks": ["DFT, in supercells of 120 to 224 sites, with the screened hybrid HSE06, r²SCAN with 1/ε∞ of exact exchange (DD-r²SCAN), the middle-range hybrid HISS and plain r²SCAN. Each has its own band edges and its own curves, along the line between the two charges' minima. A small v is a vacancy. These missed their lab check: 20 in HSE06, mostly in GaN, were too large by 0.17 eV on average (53% of their mean), as an offset and not a factor, though changes within a host were good to 28%."], "members": [{"member": "N_i", "note": "Its own record has further notes.", "HSE06": 1.43, "DD-r²SCAN": 1.53, "HISS": 1.58, "r²SCAN": 1.23}, {"member": "O_i", "note": "r²SCAN's rests on an extended curve.", "HSE06": 1.61, "DD-r²SCAN": 1.72, "HISS": 1.79, "r²SCAN": 1.36}], "agreement": {"margin": 0.03, "all methods": {"on_each_member's_sign": {"agree": 2, "disagree": 0}, "on_each_pair's_order": {"agree": 1, "disagree": 0}}, "DD-r²SCAN against HSE06": {"on_each_member's_sign": {"agree": 2, "disagree": 0}, "on_each_pair's_order": {"agree": 1, "disagree": 0}, "mean_difference": 0.105, "mean_absolute_difference_as_percent_of_the_mean_size": 6.9, "mean_absolute_difference_in_changes_between_members_as_percent_of_their_mean_size": 5.6}, "HISS against HSE06": {"on_each_member's_sign": {"agree": 2, "disagree": 0}, "on_each_pair's_order": {"agree": 1, "disagree": 0}, "mean_difference": 0.165, "mean_absolute_difference_as_percent_of_the_mean_size": 10.9, "mean_absolute_difference_in_changes_between_members_as_percent_of_their_mean_size": 16.7}, "r²SCAN against HSE06": {"on_each_member's_sign": {"agree": 2, "disagree": 0}, "on_each_pair's_order": {"agree": 1, "disagree": 0}, "mean_difference": -0.225, "mean_absolute_difference_as_percent_of_the_mean_size": 14.8, "mean_absolute_difference_in_changes_between_members_as_percent_of_their_mean_size": 27.8}}}, {"quantity": "the classical barrier to capturing an electron, in eV, where the level is in the gap and the curves give one under 2.5", "methods_and_checks": ["DFT, in supercells of 120 to 224 sites, with the screened hybrid HSE06, r²SCAN with 1/ε∞ of exact exchange (DD-r²SCAN), the middle-range hybrid HISS and plain r²SCAN. Each has its own band edges and its own curves, along the line between the two charges' minima. A small v is a vacancy. These missed their lab check: half of 16 in HSE06 were 0.12 to 2.3 eV where the measured activation energy is under 0.09, so a high one doesn't show that the real capture is slow."], "members": [{"member": "N_i", "note": "Its own record has further notes. r²SCAN's rests on an extended curve.", "HSE06": 0.05, "r²SCAN": 0.02}, {"member": "O_i"}]}, {"quantity": "the classical barrier to capturing a hole, in eV, where the level is in the gap and the curves give one under 2.5", "methods_and_checks": ["DFT, in supercells of 120 to 224 sites, with the screened hybrid HSE06, r²SCAN with 1/ε∞ of exact exchange (DD-r²SCAN), the middle-range hybrid HISS and plain r²SCAN. Each has its own band edges and its own curves, along the line between the two charges' minima. A small v is a vacancy. These missed their lab check: half of 16 in HSE06 were 0.12 to 2.3 eV where the measured activation energy is under 0.09, so a high one doesn't show that the real capture is slow."], "members": [{"member": "N_i", "note": "Its own record has further notes. r²SCAN's rests on an extended curve.", "r²SCAN": 0.01}, {"member": "O_i", "note": "DD-r²SCAN's, HISS's and r²SCAN's rest on an extended curve.", "HSE06": 0.0, "DD-r²SCAN": 0.05, "HISS": 0.02, "r²SCAN": 0.08}]}]}